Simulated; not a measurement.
{"formula": "CsHI", "space_group": "Immm", "property": "band gap", "method": {"name": "HSE06, without phonons or spin–orbit coupling, but for the values that name the coupling", "program": "dft"}, "notes": ["The change that spin–orbit coupling makes to the gap is from HSE06 made self-consistent with it.", "Coordinates of k are in the reciprocal axes of the conventional cell."], "caution": "The crystal's structure or ground state is in some doubt; see the notes after the results.", "values": {"band_gap_eV": 5.1, "gap_type": "indirect", "valence_top_at": "zone-boundary point k = (0, 0, 1)", "conduction_bottom_at": "Γ", "least_direct_gap_eV": 5.14, "least_direct_gap_at": "Γ", "band_gap_with_spin_orbit_eV": 4.79, "least_direct_gap_with_spin_orbit_eV": 4.82}, "structure": {"cell": {"a": 5.229, "b": 5.495, "c": 17.496}, "sites": [["Cs", "4i", 0, 0, 0.3591], ["H", "4g", 0, 0.4317, 0], ["I", "4i", 0, 0, 0.143]], "relaxed_in": "r²SCAN+rVV10", "starting_structure": "a calculated one from the Alexandria database"}, "ground_state": {"method": "r²SCAN+rVV10", "program": "dft", "energy_above_hull_meV_per_atom": 76, "band_gap_eV": 4.53, "band_gap_with_spin_orbit_eV": 4.25, "magnetic_order": "none"}, "notes_on_the_results": {"notes": ["The remaining notes are on the crystal's structure and ground state.", "The crystal's strongest bonds, judged by their lengths, formed layers before its relaxation, and now form a three-dimensional network."], "on_the_method": {"known_error": "In our tests on ten ionic halides to which it gave 4 to 6 eV, HSE06 was 1.1 to 2.6 eV narrower than the measured band gap."}}, "run_times": {"this_property": ["HSE06 single point with band energies, 2 runs (6 atoms): 8 s (15 k-points, bands at 1 k-point) and 11 s (32 k-points, bands at 3 k-points) on 16 vCPUs (Intel Xeon).", "HSE06+SOC single point with band energies (6 atoms, 15 k-points, bands at 1 k-point): 31 s on 16 vCPUs (Intel Xeon).", "Together these used 13 vCPU-minutes."]}}